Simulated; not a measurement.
{"formula": "Dy2Ni3B6", "space_group": "Cmmm", "property": "electric field gradients and quadrupole couplings", "method": {"name": "r²SCAN", "program": "our DFT code", "known_error": "In our tests on 74 crystals, none a known magnet or with a U, 83 quadrupole couplings lay typically 10% from the measured ones, but small ones can be far off, and in four salts with nearly degenerate d orbitals Fe's Mössbauer splittings were mostly 1.6 to 3 times too large."}, "notes": ["The gradients are for atoms at rest. Vzz is the tensor's principal value of largest size. A coupling is the size of eQVzz/h, for the isotope's tabulated quadrupole moment Q (Stone, IAEA, INDC(NDS)-0833, 2021). A site's number counts its element's sites in the structure's order.", "The gradients are those of the magnetic state, whose order, uneven filling of the orbitals or slight distortion can give a site a gradient or an asymmetry that the structure's symmetry forbids. Where it makes a site's atoms differ, the largest is given. An NQR line leaves out the hyperfine field of that order, which would split it.", "In our tests on five metals of lanthanides with 4f in the core, each relaxed in both codes, our DFT code's and VASP's gradients at atoms other than the lanthanide and Pt differed by up to a quarter, and small ones and their asymmetries by more.", "Any hyperfine field from the 4f moments of Dy is left out.", "The remaining notes are on the crystal's structure and ground state.", "Dy is calculated as trivalent, with its 4f electrons held in the core, so their moment and levels are left out. Its PAW file is pslibrary's, regenerated with an added f projector that was set by agreement with VASP."], "caution": "Some of these results are doubtful; see the notes after them.", "values": {"sites": {"Dy": {"Vzz_1e21_V_per_m2": null}, "Ni1": {"Vzz_1e21_V_per_m2": -0.5, "asymmetry": 0.88, "isotope": "61Ni", "quadrupole_coupling_size_MHz": 1.96, "highest_NQR_line_MHz": 1.1}, "Ni2": {"Vzz_1e21_V_per_m2": 1.93, "asymmetry": 0.99, "isotope": "61Ni", "quadrupole_coupling_size_MHz": 7.55, "highest_NQR_line_MHz": 4.35}, "B1": {"Vzz_1e21_V_per_m2": 0.79, "asymmetry": 0.51, "Vzz_axis": "along c", "isotope": "11B", "quadrupole_coupling_size_MHz": 0.779, "highest_NQR_line_MHz": 0.406}, "B2": {"Vzz_1e21_V_per_m2": -0.82, "asymmetry": 0.22, "Vzz_axis": "at 16° to its shortest bond (to B)", "isotope": "11B", "quadrupole_coupling_size_MHz": 0.807, "highest_NQR_line_MHz": 0.407}}}, "structure": {"cell": {"a": 7.694, "b": 8.627, "c": 3.455}, "sites": [["Dy", "4i", 0, 0.2249, 0], ["Ni", "2c", 0.5, 0, 0.5], ["Ni", "4g", 0.2736, 0, 0], ["B", "4h", 0.1133, 0, 0.5], ["B", "8q", 0.2344, 0.3508, 0.5]], "relaxed_in": "r²SCAN", "starting_structure": "a calculated one from the Materials Project"}, "ground_state": {"method": "r²SCAN", "program": "our DFT code", "energy_above_hull_meV_per_atom": 4, "magnetic_order_without_4f_moments": "ferromagnetic", "kind_of_order_is_decided_in_this_method": false}, "notes_on_the_results": {"notes": ["In 10²¹ V/m², Vzz comes out as +6.82 (asymmetry 0.80) at Dy. That isn't given as a value, since the 4f electrons are frozen as a round shell, which leaves out their own gradient.", "By Löwdin's projections, B1's p orbital along the axis of Vzz holds 0.89 electrons, and the two across it 0.89 each on average; B2's p orbital along the axis of Vzz holds 0.89 electrons, and the two across it 0.90 each on average. These counts move charge from anions to cations, so they compare only between sites with like neighbours, and to about 0.03 electron. In our tests an imbalance of under 0.2 electron followed the gradient poorly.", "The gradient at Ni1 and Ni2 is less sure than the known error says. In our repeats of gradients over 0.3 × 10²¹ V/m² that passed our other checks, our DFT code's and VASP's sizes differed by over a quarter at 17 of 48 sites of Ni and 12 of 44 of Ir, against 4% of all others.", "At Ni1 and Ni2, a coarser mesh of k-points may change the gradient by up to a quarter, or by 0.04 × 10²¹ V/m² where it is small.", "Where the asymmetry is near 1, Vzz's sign and axis say little.", "The remaining notes are on the crystal's structure and ground state.", "The magnetic order is undecided, since the lowest states are too close to rank with confidence. DFT often gives a metal weak moments, outside its 4f shells, that the real one lacks, so this one's may not be real."]}, "run_times": {"this_property": ["Our DFT code, r²SCAN single point with electric field gradients, 2 runs (11 atoms, spin-polarised): 35 s (784 k-points) and 52 s (1,620 k-points) on 16 vCPUs (AMD EPYC).", "Our DFT code, r²SCAN single point (11 atoms, 840 k-points, spin-polarised): 50 s on 16 vCPUs (AMD EPYC).", "Together these used 37 vCPU-minutes."]}}